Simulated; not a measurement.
{"material": "amorphous Ge₄₅Se₅₅", "family": "infrared chalcogenide glasses", "design": {"base": "Ge", "second": "Se", "second_percent": 55, "third": null, "third_percent": 0, "fourth": null, "fourth_percent": 0}, "nominal_atomic_percent": {"Ge": 45.0, "Se": 55.0}, "method": "One cell of this glass, which learned potentials quenched from the melt and DFT then relaxed. One cell's values scatter about the glass's. The melts were cooled under a load, which was chosen to bring six trial glasses near their measured densities. So fast a quench leaves more disorder than a real glass has, and the composition may really crystallise or unmix. VASP then calculated the cells in r²SCAN+rVV10 at one k-point, without spin. A cell counts as relaxed if no force is over 0.15 eV/Å. A learned potential proposes how the ions follow a strain or a field, and directions in which it slides are pinned. That can leave one cell's modulus a fifth too high. The moduli are Voigt's averages, an upper bound. Neighbours are counted within 0.4 Å of the sum of their covalent radii but not across four-membered rings, and their means are over the atoms. The mean bond length averages each kind of bond's median. The formation energy is from the elements' crystals and molecules, whose runs had their own cutoff and k-meshes, with no correction. The electrons' responses are plain r²SCAN's. The spectrum is of independent electrons on a finer mesh, with the empty bands raised by HSE06's shift. Tauc's line is fitted where α is 100,000 to 400,000 per cm. The index is at 1550 nm, from that spectrum alone. The index leaves out the defects' absorption, below the Tauc gap or under 0.25 eV in r²SCAN. A nearly gapless cell's index can be a fifth from the others'.", "check_against_measurements": {"summary": "Against measurements on chalcogenide films and glasses, this method's mean error, and its root-mean-square error in a change, were: density 3% low and 4% (32 cases, and 1 with no value); Young's modulus 14% low and 20% (32 cases); index 7% high and 11% (18 cases); dielectric constant κ 4% high and 24% (8 cases, and 2 with no value); Tauc gap 22% low and 29% (27 cases). Over amorphous materials of all sorts, they were 1% high and 2% for 50 bond lengths, and 1% high and 13% for 53 coordination numbers. Between like materials the Tauc gap did no better than predicting no change. There were too few cases to judge dielectric constant κ. No formation energy or thermal conductivity was compared.", "properties": {"density": {"bar": "met", "least_change_taken_as_resolved": "10%"}, "Young's modulus": {"bar": "missed, with an error in a change of 20%, against a bar of 13% and 44% for predicting no change", "least_change_taken_as_resolved": "22%"}, "refractive index": {"bar": "missed, with an error in a change of 11%, against a bar of 3.5% and 22% for predicting no change", "least_change_taken_as_resolved": "13%"}, "mean bond length": {"bar": "missed, with an error in a change of 2.7% among films, against a bar of 2% and 22% for predicting no change", "least_change_taken_as_resolved": "4%"}, "mean coordination number": {"bar": "missed, with an error in a change of 13% (15% among films), against a bar of 10% and 69% for predicting no change", "least_change_taken_as_resolved": "17%"}}, "failed": {"Tauc gap, between like materials": "an error in a change of 29%, against a bar of 9% and 24% for predicting no change"}}, "atoms_in_the_cell": {"Ge": 45, "Se": 55}, "density_g_per_cm3": 4.598, "youngs_modulus_gpa": 24.344, "mean_coordination": 2.9, "mean_bond_length_angstrom": 2.444, "formation_energy_ev_per_atom": -0.152, "bulk_modulus_gpa": 18.674, "shear_modulus_gpa": 9.489, "failures": [], "structure_from_the_learned_potential": {"cubic_cell_side_angstrom": 13.933, "positions_angstrom": {"Ge": [[2.839, 7.327, 10.21], [11.603, 2.58, 11.181], [10.757, 6.338, 11.24], [7.422, 3.656, 1.412], [2.11, 9.386, 0.359], [9.162, 2.462, 10.718], [4.349, 1.714, 4.013], [2.042, 3.904, 1.437], [13.313, 1.445, 9.774], [12.245, 7.23, 7.517], [4.807, 5.816, 8.1], [13.768, 3.155, 4.132], [7.715, 1.217, 7.906], [7.309, 4.512, 9.346], [3.765, 1.871, 10.355], [5.952, 8.892, 0.736], [6.539, 7.252, 10.923], [2.954, 1.819, 0.56], [9.056, 8.789, 13.186], [11.882, 6.877, 3.641], [4.673, 9.479, 8.331], [10.447, 8.465, 9.836], [12.215, 13.037, 2.079], [6.253, 13.335, 11.133], [3.17, 4.007, 3.697], [3.374, 10.715, 3.439], [5.836, 10.64, 3.837], [10.133, 11.06, 4.958], [6.424, 4.504, 4.898], [8.954, 11.778, 2.703], [0.554, 7.654, 11.383], [12.162, 10.356, 10.191], [0.243, 5.179, 9.673], [10.824, 13.354, 7.667], [3.675, 12.614, 9.015], [12.629, 9.965, 2.471], [9.651, 0.57, 13.813], [0.748, 8.595, 2.248], [10.328, 4.85, 3.739], [4.306, 13.646, 5.673], [0.265, 12.795, 7.815], [8.543, 11.039, 0.289], [0.002, 0.905, 1.786], [6.741, 12.825, 6.329], [4.471, 5.023, 12.967]], "Se": [[5.283, 3.776, 6.928], [1.394, 4.58, 5.208], [13.663, 8.641, 9.061], [8.507, 5.67, 5.121], [12.482, 4.951, 7.923], [13.646, 6.483, 2.032], [6.848, 6.981, 8.209], [1.205, 0.411, 13.728], [2.294, 8.668, 4.047], [3.638, 13.366, 11.279], [3.9, 7.782, 0.473], [6.33, 1.669, 10.008], [12.611, 4.745, 11.729], [6.204, 11.028, 13.692], [11.529, 3.107, 4.922], [5.986, 12.023, 8.892], [9.855, 4.041, 1.586], [11.958, 11.25, 7.799], [12.546, 1.092, 7.487], [9.807, 13.499, 5.564], [6.807, 12.756, 3.226], [3.156, 0.575, 7.662], [3.938, 5.112, 10.327], [2.954, 7.281, 7.702], [4.308, 0.505, 1.959], [1.166, 2.927, 9.394], [7.605, 1.706, 13.803], [6.794, 2.376, 3.914], [6.613, 10.344, 6.009], [9.464, 12.48, 12.572], [11.812, 1.405, 13.268], [8.773, 4.97, 11.512], [11.101, 7.609, 13.273], [1.25, 9.954, 12.197], [9.216, 3.301, 8.306], [2.013, 5.232, 13.411], [13.58, 3.39, 1.655], [2.773, 11.466, 1.259], [10.022, 0.116, 2.275], [2.456, 12.275, 4.942], [12.279, 11.28, 0.508], [9.981, 7.927, 7.576], [4.511, 2.476, 12.809], [6.947, 8.815, 2.881], [12.537, 11.746, 4.141], [2.418, 10.734, 8.526], [13.178, 7.869, 5.435], [10.625, 8.693, 2.731], [0.195, 13.226, 10.271], [8.319, 9.179, 10.846], [0.922, 1.034, 4.033], [7.377, 7.197, 13.8], [4.612, 8.921, 10.852], [4.794, 5.772, 3.703], [9.265, 13.741, 9.372]]}}, "structure_relaxed_by_dft": {"cubic_cell_side_angstrom": 14.008, "positions_angstrom": {"Ge": [[2.703, 7.407, 10.205], [11.571, 2.678, 11.232], [10.764, 6.361, 11.411], [7.663, 3.653, 1.281], [2.035, 9.596, 0.538], [9.092, 2.741, 10.849], [4.535, 1.778, 3.903], [2.195, 4.05, 1.382], [13.317, 1.557, 9.848], [12.286, 7.301, 7.679], [4.316, 5.743, 7.459], [0.061, 3.06, 4.023], [7.842, 1.258, 8.001], [6.982, 4.475, 8.912], [3.81, 1.932, 10.543], [5.862, 8.973, 0.689], [6.353, 7.16, 10.44], [2.99, 1.9, 0.523], [8.919, 8.773, 13.2], [12.117, 6.696, 3.8], [4.095, 9.584, 8.01], [10.446, 8.508, 9.984], [12.611, 12.805, 2.076], [6.418, 13.386, 11.06], [3.406, 4.061, 3.653], [3.514, 10.875, 3.569], [5.982, 10.742, 3.856], [10.004, 11.064, 5.087], [6.8, 4.285, 4.945], [9.06, 11.787, 2.682], [0.522, 7.819, 11.598], [12.124, 10.451, 10.364], [0.107, 5.271, 9.919], [10.842, 13.441, 7.826], [3.666, 12.824, 9.089], [12.511, 9.865, 2.779], [9.812, 0.424, 13.949], [0.712, 8.829, 2.479], [10.626, 4.658, 3.744], [4.504, 13.878, 5.738], [0.263, 12.902, 7.873], [8.573, 10.995, 0.307], [13.723, 1.092, 1.513], [6.892, 12.935, 6.507], [4.435, 5.172, 12.691]], "Se": [[5.882, 3.289, 6.896], [1.615, 4.419, 5.218], [13.665, 8.779, 9.256], [8.822, 5.562, 5.096], [12.246, 5.068, 8.343], [13.89, 6.657, 2.155], [6.554, 6.888, 7.85], [1.254, 0.604, 13.65], [2.427, 8.826, 4.155], [3.788, 13.482, 11.378], [3.78, 7.918, 0.441], [6.368, 1.713, 10.065], [12.623, 4.791, 12.0], [6.206, 11.111, 13.761], [11.866, 2.99, 4.939], [5.942, 12.077, 8.868], [10.13, 3.832, 1.603], [12.007, 11.344, 7.948], [12.483, 1.179, 7.6], [9.774, 13.558, 5.724], [6.908, 12.823, 3.121], [3.175, 0.687, 7.682], [3.81, 5.215, 10.153], [2.471, 7.62, 7.782], [4.392, 0.532, 1.859], [1.081, 3.082, 9.485], [7.785, 1.576, 13.875], [7.024, 2.333, 3.615], [6.886, 10.429, 5.996], [9.553, 12.425, 12.685], [11.889, 1.282, 13.19], [8.794, 5.078, 11.702], [11.016, 7.739, 13.405], [1.25, 10.118, 12.411], [9.209, 3.395, 8.366], [2.028, 5.272, 13.343], [13.832, 3.691, 1.664], [2.809, 11.659, 1.418], [10.286, 13.919, 2.273], [2.723, 12.333, 5.241], [11.976, 10.859, 0.705], [10.058, 8.078, 7.658], [4.662, 2.625, 12.913], [6.93, 8.856, 2.819], [12.467, 11.643, 4.365], [2.148, 11.042, 8.882], [13.457, 7.523, 5.625], [10.641, 8.445, 3.185], [0.255, 13.452, 10.317], [8.265, 9.158, 10.828], [1.007, 0.941, 3.712], [7.181, 7.242, 13.727], [4.571, 9.006, 10.504], [5.075, 5.755, 4.088], [9.399, 13.875, 9.605]]}}, "run_times": ["melt and quench on a learned NEP in LAMMPS, and an anneal on PET-MAD-S 1.6, 6 runs (100 atoms): 1,079 to 1,331 s each on 4 vCPUs (AMD EPYC).", "r²SCAN+rVV10 relaxation in VASP, 6 runs (100 atoms): 503 to 669 s each on 16 vCPUs (AMD EPYC, Intel Xeon).", "r²SCAN response to a field in VASP, 4 runs (100 atoms): 1,358 to 2,165 s each on 16 vCPUs (AMD EPYC, Intel Xeon).", "r²SCAN+rVV10 force constants in VASP, 4 runs (100 atoms): 426 to 824 s each on 16 vCPUs (AMD EPYC, Intel Xeon).", "r²SCAN+rVV10 elastic constants in VASP, 6 runs (100 atoms): 595 to 1,109 s each on 16 vCPUs (AMD EPYC).", "HSE06 levels in VASP, 4 runs (100 atoms): 145 to 193 s each on 16 vCPUs (AMD EPYC).", "r²SCAN optical spectrum in VASP, 4 runs (100 atoms): 332 to 570 s each on 16 vCPUs (AMD EPYC)."]}